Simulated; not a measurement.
{"formula": "Ba2SnO2Se2", "space_group": "I4/mmm", "property": "electric field gradients and quadrupole couplings", "method": {"name": "r²SCAN", "program": "dft", "known_error": "In our tests on 74 crystals, 83 quadrupole couplings of various elements lay typically 10% from the measured ones, and within 25% four times in five, though small ones can be far off."}, "notes": ["The gradients are for atoms at rest. Vzz is the tensor's principal value of largest size. A coupling is the size of eQVzz/h, for the isotope's tabulated quadrupole moment Q (Stone, IAEA, INDC(NDS)-0833, 2021).", "Spin–orbit coupling is left out, which can move the gradients at and beside Sn. In our tests it moved some heavy elements' by next to nothing, and Bi's in Bi₂Se₃ by over half.", "The remaining notes are on the crystal's structure and ground state.", "With spin–orbit coupling a gap in r²SCAN is usually too narrow, so it needn't be nearer the real one than the gap without."], "caution": "The crystal's structure or ground state is in some doubt; see the notes after the results.", "structure": {"cell": {"a": 4.44, "c": 16.037}, "sites": [["Ba", "4e", 0, 0, 0.3802], ["Sn", "2a", 0, 0, 0], ["O", "4c", 0, 0.5, 0], ["Se", "4e", 0, 0, 0.164]], "relaxed_in": "r²SCAN", "starting_structure": "a calculated one from the Alexandria database"}, "values": {"sites": {"Ba": {"Vzz_1e21_V_per_m2": 8.99, "asymmetry": 0.0, "isotope": "137Ba", "quadrupole_coupling_size_MHz": 51.3, "highest_NQR_line_MHz": 25.6}, "Sn": {"Vzz_1e21_V_per_m2": -12.4, "asymmetry": 0.0}, "O": {"Vzz_1e21_V_per_m2": 11.1, "asymmetry": 0.18, "Vzz_axis": "at right angles to c (towards a neighbouring Sn)", "isotope": "17O", "quadrupole_coupling_size_MHz": 6.88, "highest_NQR_line_MHz": 2.05}, "Se": {"Vzz_1e21_V_per_m2": 32.3, "asymmetry": 0.0}}}, "ground_state": {"method": "r²SCAN", "program": "dft", "energy_above_hull_meV_per_atom": 88, "magnetic_order": "none"}, "notes_on_the_results": {"notes": ["By Löwdin's projections, O's p orbital along the axis of Vzz holds 1.49 electrons, and the two across it 1.77 each on average. These counts move charge from anions to cations, so they compare only between sites with like neighbours, and to about 0.03 electron. In our tests such counts followed large changes of a gradient, but not always those of about 10%.", "The remaining notes are on the crystal's structure and ground state.", "In r²SCAN, a gap as narrow as this crystal's is often half the real one, or less."]}, "run_times": {"this_property": ["r²SCAN single point with electric field gradients (7 atoms, 243 k-points): 7 s on 4 vCPUs (AMD EPYC).", "r²SCAN single point (7 atoms, 243 k-points): 8 s on 4 vCPUs (AMD EPYC).", "Together these used 60 vCPU-seconds."]}}